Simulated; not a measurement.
{"formula": "CeCuSb2", "space_group": "P4/nmm", "property": "magnetic moments under pressure", "method": {"name": "r²SCAN, from cells of slightly less and more volume with the shape and atoms relaxed, at 0 K", "program": "dft", "known_error": "In our tests of r²SCAN on three strongly magnetic metals, the net moment's fall with pressure was within 12% of the measured one in two of them, but three times too small in YFe₂, and in 29 crystals whose d ln m/d ln V was 1 or more, another meta-GGA found no magnetic order in half, and typically differed by a factor of two in the rest."}, "notes": ["The values leave out spin–orbit coupling.", "The remaining notes are on the crystal's structure and ground state.", "r²SCAN leaves the 4f electron of trivalent Ce at the Fermi level, which can make an insulator a metal. A partly filled 4f shell has several states in r²SCAN, and a calculation can end in one that is up to 0.1 eV per atom above the lowest.", "r²SCAN can give a metal moments that are too large, or that the real one lacks, and can choose the wrong order."], "caution": "Some of these results are doubtful; see the notes after them.", "values": {"log_moment_slope_with_log_volume": 0.89, "hydrostatic_bulk_modulus_GPa": 65.3}, "structure": {"origin_choice": 2, "cell": {"a": 4.358, "c": 10.228}, "sites": [["Ce", "2c", 0.25, 0.25, 0.2495], ["Cu", "2a", 0.75, 0.25, 0], ["Sb", "2b", 0.75, 0.25, 0.5], ["Sb", "2c", 0.25, 0.25, 0.8511]], "relaxed_in": "r²SCAN", "starting_structure": "a calculated one from the Materials Project"}, "ground_state": {"method": "r²SCAN", "program": "dft", "energy_above_hull_meV_per_atom": 0, "magnetic_order": "antiferromagnetic", "kind_of_order_is_decided_in_this_method": false}, "notes_on_the_results": {"notes": ["With 2% less and more volume (steps of 0.02 in ln V), and the shape and atoms relaxed, in the same magnetic order, the pressure changes by +1.36 and −1.25 GPa, which is a bulk modulus of 65.3 GPa. Each 1% of volume changes a by 0.23% and c by 0.54%.", "The integral of the spin density's size, which is 0.27 μB per atom, changes by −1.82% when squeezed and by +1.73% when stretched, so d ln m/d ln V is 0.89.", "Its elastic constants didn't settle whether the structure is mechanically stable, and these results are for it with its symmetry kept.", "The remaining notes are on the crystal's structure and ground state.", "The magnetic order is undecided, since the lowest states are too close to rank with confidence.", "An earlier run with moments ended about 31 meV per atom below the ground state that is given, in a state of the electrons that the final runs didn't find again. So the crystal's energy is probably too high by about that, and the differences between its magnetic orders are in doubt."]}, "run_times": {"this_property": ["r²SCAN relaxation in a fixed cell, 9 runs (16 atoms, 216 k-points, spin-polarised): from 3.9 min (1 step) to 12 min (4 steps) on 16 vCPUs, summing to 62 min."]}}